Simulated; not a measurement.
{"formula": "Ti5VFe4", "space_group": "P4/mmm", "property": "electric field gradients and quadrupole couplings", "method": {"name": "r²SCAN", "program": "dft", "known_error": "In our tests on 74 crystals, none a known magnet or with a U, 83 quadrupole couplings lay typically 10% from the measured ones, but small ones can be far off, and in four salts with nearly degenerate d orbitals Fe's Mössbauer splittings were mostly 1.6 to 3 times too large."}, "notes": ["The gradients are for atoms at rest. Vzz is the tensor's principal value of largest size. A coupling is the size of eQVzz/h, for the isotope's tabulated quadrupole moment Q (Stone, IAEA, INDC(NDS)-0833, 2021). A site's number counts its element's sites in the structure's order.", "The gradients are those of the magnetic state, whose order, uneven filling of the orbitals or slight distortion can give a site a gradient or an asymmetry that the structure's symmetry forbids. Where it makes a site's atoms differ, the largest is given. An NQR line leaves out the hyperfine field of that order, which would split it.", "The remaining notes are on the crystal's structure and ground state.", "r²SCAN puts the magnetic metals Cr, Fe and Co too low in energy beside many of their compounds, so one that has been made can seem unstable, most of all where that element is among its competing phases.", "r²SCAN can give a metal moments that are too large, or that the real one lacks, and can choose the wrong order."], "structure": {"cell": {"a": 2.965, "c": 15.108}, "sites": [["Ti", "1a", 0, 0, 0], ["Ti", "2g", 0, 0, 0.1937], ["Ti", "2g", 0, 0, 0.3873], ["V", "1d", 0.5, 0.5, 0.5], ["Fe", "2h", 0.5, 0.5, 0.0969], ["Fe", "2h", 0.5, 0.5, 0.2909]], "relaxed_in": "r²SCAN", "starting_structure": "a calculated one from the Alexandria database"}, "values": {"sites": {"Ti1": {"Vzz_1e21_V_per_m2": 0.05, "asymmetry": 0.0, "isotope": "49Ti", "quadrupole_coupling_size_MHz": 0.296, "highest_NQR_line_MHz": 0.063}, "Ti2": {"Vzz_1e21_V_per_m2": 0.17, "asymmetry": 0.0, "isotope": "49Ti", "quadrupole_coupling_size_MHz": 0.995, "highest_NQR_line_MHz": 0.213}, "Ti3": {"Vzz_1e21_V_per_m2": 0.21, "asymmetry": 0.0, "isotope": "49Ti", "quadrupole_coupling_size_MHz": 1.24, "highest_NQR_line_MHz": 0.266}, "V": {"Vzz_1e21_V_per_m2": 4.91, "asymmetry": 0.0, "Vzz_axis": "along c", "isotope": "51V", "quadrupole_coupling_size_MHz": 6.18, "highest_NQR_line_MHz": 1.32}, "Fe1": {"Vzz_1e21_V_per_m2": -0.9, "asymmetry": 0.0}, "Fe2": {"Vzz_1e21_V_per_m2": -1.15, "asymmetry": 0.0}}}, "ground_state": {"method": "r²SCAN", "program": "dft", "energy_above_hull_meV_per_atom": 9, "magnetic_order": "antiferromagnetic"}, "notes_on_the_results": {"notes": ["By Löwdin's projections, V's d orbitals hold 3.95 electrons, and dxy + dx²−y² − (dxz + dyz)/2 − dz² is +0.09, with z along the axis of Vzz. These counts move charge from anions to cations, so they compare only between sites with like neighbours, and to about 0.03 electron. A positive imbalance makes Vzz more positive, but uneven p orbitals, which aren't counted, often outweigh it.", "At Ti1, Ti2, Ti3, Fe1 and Fe2, a coarser mesh of k-points may change the gradient by up to a quarter, or by 0.04 × 10²¹ V/m² where it is small."]}, "run_times": {"this_property": ["r²SCAN single point with electric field gradients, 2 runs (20 atoms, spin-polarised): 50 s (324 k-points) and 72 s (675 k-points) on 16 vCPUs (AMD EPYC).", "r²SCAN single point (20 atoms, 324 k-points, spin-polarised): 65 s on 16 vCPUs (AMD EPYC).", "Together these used 50 vCPU-minutes."]}}